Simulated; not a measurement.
{"property": "how strain changes a hop's barrier", "host": "fcc Cu", "formula": "Cu", "defect": "W on a site of Cu paired with a vacancy of Cu", "symbol": "W_Cu–v_Cu", "method": "Plane-wave PAW DFT, in a supercell of 108 sites with 4×4×4 k-points, Methfessel–Paxton smearing of 0.2 eV and the defect's own symmetry, at 0 K and without vibrations, dispersion or spin–orbit coupling. The starts are the lowest form and the highest saddle of the lowest path for long-range travel that a search with elastic bands had found in r²SCAN, without strain and with an older build. That path keeps the vacancy within 3.6 Å of the guest. PBEsol relaxed the atoms to 0.005 eV/Å without strain, and to 0.01 at each strain of the series. The saddle, to twice those forces, came from a minimum-mode search on 2×2×2 k-points that tested its curvature and order once but not its ends, and was mostly followed by relaxations across that mode and our own Newton steps along it. r²SCAN and RPBE each moved the atoms again, without strain. Each method has its own lattice and elastic constants, and its cutoff's middle is 390 eV in PBEsol, 450 eV in r²SCAN and 390 eV in RPBE. Each relaxed cell was searched for lower electronic states of that symmetry. A strained one starts from the unstrained structure and magnetic order, so another form may come lower under strain. Dipoles come from the stress less the perfect supercell's, averaged over the defect's own symmetry.", "known_error": "This kind missed its check against measurements. The main methods missed five measured migration volumes, all small and four of them in metals, by 93% of their mean size on average, and one in its sign. PBEsol came within 15% on average of ten activation volumes of diffusion in Cu, Ag, Au and Al, but those are mostly the vacancy's formation. Five interstitials' anisotropies at rest in bcc metals came within 4% on average, though four were measured only as one range. No compound or saddle's anisotropy was checked. The k-mesh suits the barrier and the migration volume, in which its error mostly cancels, but is coarse for each state's own relaxation volume and dipole. ", "definitions": "Strain and stress are positive in tension. The conventional cell's a lies along x and its b in the plane of x and y, and tensors are listed as xx, yy, zz, yz, xz and xy. The elastic dipole is minus the formation energy's slope in the strain, with the atoms' chemical potentials fixed. The relaxation volume is that energy's slope in the pressure, where 1 Å³ is 6.24 meV/GPa. It's the crystal's change of volume at a fixed number of sites. An atom's listed neighbours are only its nearest, and may leave out bonds that are over about a tenth longer. So these volumes and the series leave out the new site that a vacancy's atom may take elsewhere, which its formation volume and enthalpy would include. The barrier is the saddle's energy over the lowest form's, which needn't lie beside it, and leaves out the defect's formation. The migration dipole is the saddle's less the mean over the lowest form's orientations, and a positive migration volume means that pressure raises the barrier. Under biaxial strain the crystal is a film on the named plane with a free face, and under uniaxial stress a bar along the named direction with free sides, both by linear elasticity. Slopes are for the printed orientation under each equivalent plane or direction. The series takes at each sign the one that lowers the energy most, as if the defect could turn, and does so for the form and the saddle separately, so it gives the easiest copy of this hop, which needn't be enough for long-range travel. The barrier's slopes hold only while a strain splits the lowest form's orientations by less than kT.", "notes": ["Another form lay within 0.15 eV of the lowest, and could fall below it under strain."], "host_crystal": {"space_group": "Fm-3m", "a_b_c_Å": {"PBEsol": [3.563, 3.563, 3.563], "r²SCAN": [3.576, 3.576, 3.576], "RPBE": [3.673, 3.673, 3.673]}, "volume_per_atom_Å3": {"PBEsol": 11.31, "r²SCAN": 11.43, "RPBE": 12.39}, "bulk_modulus_GPa": {"PBEsol": 168, "r²SCAN": 163, "RPBE": 124}, "elastic_constants_in_PBEsol_GPa": {"C11": 210, "C12": 148, "C44": 93}}, "lowest_form": {"structure_in_PBEsol": {"point_group_within_0.04_Å": "4mm", "in_words": "One W has 12 Cu at 2.55 to 2.56 Å, and lies on a site of Cu, which in the perfect crystal has 12 neighbours at a mean 2.52 Å. A site of Cu, which in the perfect crystal has 12 neighbours at a mean 2.52 Å, is empty, with 12 Cu at 2.48 to 2.50 Å from its middle.", "nearest_atoms_Å": ["W 1.78 0.00 0.00", "Cu -0.05 1.78 0.00", "Cu -0.05 0.00 1.78", "Cu -0.05 -1.78 0.00", "Cu -0.05 0.00 -1.78", "Cu -3.54 1.76 0.00", "Cu -3.54 0.00 1.76", "Cu -3.54 -1.76 0.00", "Cu -3.54 0.00 -1.76", "Cu -1.79 1.77 1.77", "Cu -1.79 -1.77 1.77", "Cu -1.79 1.77 -1.77", "Cu -1.79 -1.77 -1.77", "Cu 1.78 1.81 1.81", "Cu 1.78 -1.81 1.81", "Cu 1.78 1.81 -1.81", "Cu 1.78 -1.81 -1.81", "Cu 3.59 1.81 0.00", "Cu 3.59 0.00 1.81", "Cu 3.59 -1.81 0.00"]}, "Bader_charges_and_volumes_in_PBEsol": "W +0.56 e and 14.6 Å³", "elastic_dipole_eV": {"PBEsol": [1.9, 1.4, 1.4, 0.0, 0.0, 0.0], "r²SCAN": [2.1, 1.4, 1.4, 0.0, 0.0, 0.0], "RPBE": [1.0, 0.6, 0.6, 0.0, 0.0, 0.0]}, "relaxation_volume_Å3": {"PBEsol": 1.5, "r²SCAN": 1.6, "RPBE": 1.0}}, "saddle": {"structure_in_PBEsol": {"point_group_within_0.04_Å": "mmm", "in_words": "One W lies between the sites, with 4 Cu at 2.42 Å. A site of Cu, which in the perfect crystal has 12 neighbours at a mean 2.52 Å, is empty, with 7 Cu at 2.42 to 2.46 Å and 4 Cu at 2.72 to 2.73 Å from its middle. A second has the same distances.", "nearest_atoms_Å": ["W 0.00 0.00 0.00", "Cu 0.95 -0.95 2.01", "Cu -0.95 0.95 2.01", "Cu 0.95 -0.95 -2.01", "Cu -0.95 0.95 -2.01", "Cu -2.58 0.85 0.00", "Cu -0.85 2.58 0.00", "Cu 2.58 -0.85 0.00", "Cu 0.85 -2.58 0.00", "Cu 2.62 2.62 0.00", "Cu -2.62 -2.62 0.00", "Cu -2.61 -0.86 1.76", "Cu 0.86 2.61 1.76", "Cu 2.61 0.86 1.76", "Cu -0.86 -2.61 1.76", "Cu -2.61 -0.86 -1.76", "Cu 0.86 2.61 -1.76", "Cu 2.61 0.86 -1.76", "Cu -0.86 -2.61 -1.76"]}, "Bader_charges_and_volumes_in_PBEsol": "W +0.61 e and 17.2 Å³", "elastic_dipole_eV": {"PBEsol": [-2.5, -2.5, 6.2, 0.0, 0.0, -2.7], "r²SCAN": [-2.5, -2.5, 6.3, 0.0, 0.0, -2.5], "RPBE": [-2.9, -2.9, 5.2, 0.0, 0.0, -2.0]}, "relaxation_volume_Å3": {"PBEsol": 0.4, "r²SCAN": 0.4, "RPBE": -0.3}}, "hop": {"largest_moves_between_its_ends": "W by (1.6, 1.6, 0.0) Å", "barrier_eV": {"PBEsol": 1.15, "r²SCAN": 1.16, "RPBE": 1.16}, "migration_dipole_eV": {"PBEsol": [-4.1, -4.1, 4.7, 0.0, 0.0, -2.7], "r²SCAN": [-4.1, -4.1, 4.7, 0.0, 0.0, -2.5], "RPBE": [-3.7, -3.7, 4.5, 0.0, 0.0, -2.0]}, "migration_volume_Å3": {"PBEsol": -1.1, "r²SCAN": -1.2, "RPBE": -1.2}, "slopes_of_the_barrier": {"meV_per_%_of_biaxial_strain": {"(1 1 1), (1 1 -1)": {"PBEsol": -16, "r²SCAN": -13, "RPBE": -10}, "(1 -1 -1), (1 -1 1)": {"PBEsol": 45, "r²SCAN": 44, "RPBE": 35}}, "meV_per_%_of_strain_under_uniaxial_stress": {"[1 0 0], [0 1 0]": {"PBEsol": 43, "r²SCAN": 44, "RPBE": 40}, "[0 0 1]": {"PBEsol": -81, "r²SCAN": -81, "RPBE": -75}}}, "classical_rates_with_an_assumed_prefactor_of_1e13_per_s": {"at_400_°C": {"log10_of_hops_per_s": {"PBEsol": 4.4, "r²SCAN": 4.4, "RPBE": 4.3}, "factor_at_1_GPa_of_pressure": {"PBEsol": 1.1, "r²SCAN": 1.1, "RPBE": 1.1}, "range_of_the_methods_in_decades": 0.1}}}, "agreement_of_the_methods": "Each of the defect's volumes and slopes has 3 methods. Of the 6 that aren't close to zero, they agree on every sign, and their range is a median 17% of the largest size.", "series_in_PBEsol": {"hydrostatic_pressure": {"volume_change_%": [-1.5, 0.0, 1.5], "pressure_GPa": [2.62, 0.0, -2.42], "lowest_form": {"mean_distance_from_W_to_its_12_nearest_Cu_Å": [2.544, 2.555, 2.566], "mean_distance_from_an_empty_site_of_Cu_to_its_neighbours_Å": [2.477, 2.492, 2.508]}, "saddle": {"mean_distance_from_W_to_its_4_nearest_Cu_Å": [2.405, 2.415, 2.426], "mean_distance_from_an_empty_site_of_Cu_to_its_neighbours_less_any_that_has_left_its_site_Å": [2.535, 2.548, 2.561]}, "barrier_eV": [1.129, 1.147, 1.164]}, "biaxial_strain_on_(1 1 1)_unless_another_is_named": {"strain_%": [-2.0, -1.0, 0.0, 1.0, 2.0], "stress_GPa": [-7.39, -3.45, 0.0, 3.0, 5.59], "volume_change_per_unit_strain": 1.28, "lowest_form": {"mean_distance_from_W_to_its_12_nearest_Cu_Å": [2.537, 2.546, 2.555, 2.564, 2.573], "mean_distance_from_an_empty_site_of_Cu_to_its_neighbours_Å": [2.466, 2.479, 2.492, 2.506, 2.519]}, "saddle": {"plane": ["(1 -1 -1)", "(1 -1 -1)", null, "(1 1 1)", "(1 1 1)"], "mean_distance_from_W_to_its_4_nearest_Cu_Å": [2.405, 2.41, 2.415, 2.427, 2.44], "mean_distance_from_an_empty_site_of_Cu_to_its_neighbours_less_any_that_has_left_its_site_Å": [2.529, 2.538, 2.548, 2.56, 2.572]}, "barrier_eV": [1.04, 1.098, 1.147, 1.123, 1.089]}, "uniaxial_stress_along_[1 0 0]_unless_another_is_named": {"strain_%": [-1.0, 0.0, 1.0], "stress_GPa": [-0.84, 0.0, 0.92], "volume_change_per_unit_strain": 0.17, "lowest_form": {"direction": ["[0 1 0]", null, "[1 0 0]"], "mean_distance_from_W_to_its_12_nearest_Cu_Å": [2.554, 2.555, 2.557], "mean_distance_from_an_empty_site_of_Cu_to_its_neighbours_Å": [2.49, 2.492, 2.494]}, "saddle": {"direction": ["[1 0 0]", null, "[0 0 1]"], "mean_distance_from_W_to_its_4_nearest_Cu_Å": [2.416, 2.415, 2.421], "mean_distance_from_an_empty_site_of_Cu_to_its_neighbours_less_any_that_has_left_its_site_Å": [2.546, 2.548, 2.549]}, "barrier_eV": [1.101, 1.147, 1.069]}}, "run_times": ["PBEsol relaxation and search for lower states of the perfect supercell, in the DFT code (108 atoms): 77 s on 16 vCPUs (AMD EPYC).", "PBEsol relaxation and search for lower states, in the DFT code (107 atoms): 523 s on 16 vCPUs (AMD EPYC).", "PBEsol relaxations and searches for lower states under strain of the perfect supercell, in the DFT code, 6 runs (108 atoms): 120 to 403 s each on 16 vCPUs (AMD EPYC).", "PBEsol relaxations and searches for lower states under strain, in the DFT code, 2 runs (107 atoms): 1,032 to 1,137 s each on 16 vCPUs (AMD EPYC).", "PBEsol relaxations and searches for lower states under strain, in the DFT code, in which at least one calculation stopped for want of memory (107 atoms): 3,395 s on 16 vCPUs (AMD EPYC).", "PBEsol relaxations and searches for lower states under strain, in the DFT code (107 atoms): 2,468 s on 32 vCPUs (AMD EPYC).", "PBEsol saddle search, in the DFT code (107 atoms): 760 s on 16 vCPUs (AMD EPYC).", "PBEsol saddle search and search for lower states, in the DFT code (107 atoms): 761 s on 16 vCPUs (AMD EPYC).", "PBEsol saddle searches and searches for lower states under strain, in the DFT code, 3 runs (107 atoms): 1,636 to 4,177 s each on 16 vCPUs (AMD EPYC).", "r²SCAN relaxation and search for lower states of the perfect supercell, in the DFT code (108 atoms): 148 s on 16 vCPUs (AMD EPYC).", "r²SCAN relaxation and search for lower states, in the DFT code (107 atoms): 1,115 s on 16 vCPUs (AMD EPYC).", "r²SCAN saddle search and search for lower states, in the DFT code (107 atoms): 1,563 s on 16 vCPUs (AMD EPYC).", "RPBE relaxation and search for lower states of the perfect supercell, in the DFT code (108 atoms): 75 s on 16 vCPUs (AMD EPYC).", "RPBE relaxation and search for lower states, in the DFT code (107 atoms): 520 s on 16 vCPUs (AMD EPYC).", "RPBE saddle search and search for lower states, in the DFT code (107 atoms): 1,002 s on 16 vCPUs (AMD EPYC)."]}